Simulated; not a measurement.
{"formula": "Ca3Mn2WO9", "space_group": "P2_1/c", "property": "refractive index and optical absorption", "method": {"name": "r²SCAN+U by independent particles, moved to HSE06's gap, without excitons, local fields, phonons or spin–orbit coupling", "program": "dft", "known_error": "We have no test on magnets, and in our tests on 54 other crystals with direct gaps over 1.2 eV, it missed the refractive index measured below the gap by 3% on average."}, "notes": ["Spin–orbit coupling, which is left out, may change the gap and this spectrum.", "HSE06 can hold up moments and open a false gap in a compound that is really a metal, as many with one d electron or a mixed valence are.", "The onsets share the error of HSE06's gap. In our tests on 44 magnetic insulators of 3d metals, HSE06 missed the measured gap, mostly an edge of absorption, by 0.7 eV on average, and was usually too wide.", "The remaining notes are on the crystal's structure and ground state.", "In our tests on oxides, the gap in r²SCAN with a U missed measured ones by 0.5 eV on average, and was about as often too wide as too narrow.", "r²SCAN+U can choose the wrong magnetic order, or give one to a crystal that really has none."], "caution": "Some of these results are doubtful; see the notes after them.", "structure": {"cell": {"a": 7.777, "b": 5.503, "c": 17.785, "beta": 115.52}, "sites": [["Ca", "4e", 0.0777, 0.0371, 0.8354], ["Ca", "4e", 0.2345, 0.5545, 0.0029], ["Ca", "4e", 0.3893, 0.06, 0.1543], ["Mn", "2a", 0, 0, 0], ["Mn", "2b", 0.5, 0, 0], ["Mn", "4e", 0.1654, 0.5108, 0.1666], ["W", "4e", 0.3356, 0.0085, 0.3323], ["O", "4e", 0.1111, 0.1936, 0.5739], ["O", "4e", 0.1304, 0.0288, 0.3627], ["O", "4e", 0.1312, 0.6988, 0.5973], ["O", "4e", 0.1907, 0.2106, 0.2367], ["O", "4e", 0.2128, 0.7206, 0.2651], ["O", "4e", 0.2351, 0.5228, 0.4765], ["O", "4e", 0.4445, 0.2048, 0.8951], ["O", "4e", 0.4655, 0.0219, 0.7025], ["O", "4e", 0.4786, 0.6864, 0.9268]], "relaxed_in": "r²SCAN+U (U = 1.7 eV on Mn and 3 eV on W)", "starting_structure": "a calculated one from the Materials Project"}, "values": {"refractive_index_at_long_wavelengths": 2.45, "electronic_permittivity": 5.98, "refractive_index_at_589_nm": 2.73, "refractive_index_at_589_nm_by_polarisation": {"along b": 2.29, "at 5° from a": 2.8, "nearly perpendicular to the ab plane": 3.08}, "birefringence_at_long_wavelengths": 0.067, "birefringence_at_589_nm": 0.798, "abbe_number": null, "onset_of_direct_absorption_at_1_per_μm_eV": 1.75, "onset_above_band_gap_eV": 0.55, "onset_of_direct_absorption_at_10_per_μm_eV": 1.84, "direct_absorption_at_589_nm_per_μm": 13, "efficiency_of_an_ideal_solar_cell_0.5_μm_thick_by_direct_absorption_percent": 17.3}, "ground_state": {"method": "r²SCAN+U", "program": "dft", "energy_above_hull_meV_per_atom": 21, "magnetic_order": "ferromagnetic", "kind_of_order_is_decided_in_this_method": false}, "notes_on_the_results": {"notes": ["Every transition is moved up by 1.18 eV, which makes the least direct gap 1.74 eV, as in HSE06. The band gap in HSE06 is 1.21 eV, and without phonons nothing is absorbed between the two.", "The transition across r²SCAN+U's least direct gap, at Γ, is forbidden or nearly so: its Kane energy 2|p|²/m is under 0.01 eV. The first transition at that point whose mean Kane energy is 1 eV or more lies 2.90 eV higher.", "The polarisations' onsets lie close together: their spread, from where one reaches 1 per μm to where all do, is 0.05 eV.", "Up to 9 eV, the mean ε₂, smoothed by 0.1 eV, has peaks of 4.4 at 2.0 eV and 6.0 at 6.5 eV.", "Light of 589 nm lies above the direct gap, so the index there is the real part of a complex one, which we haven't tested and which can change fast with the wavelength. The mean index doesn't rise from 656 nm to 486, where it is 3.25 and 2.25, so it has no Abbe number.", "Sunlight (AM1.5G) offers 39.7 mA/cm² above the band gap of 1.21 eV, of which a film 500 nm thick on a mirror, with no reflection at its front, absorbs 21.0 by direct transitions. With only the radiative loss of a perfect absorber with that gap, a film's efficiency would be 17.3%. With so indirect a gap a real film also absorbs with a phonon's help, as silicon does, and could be far more efficient. That is as uncertain as the absorption near the edge.", "The shift exceeds the gap that it corrects, so the strength of the absorption near the edge is uncertain. Where that absorption is strong, the index is uncertain too, even at long wavelengths. In a magnet one shift for all transitions is crude, and those within an ion's own shell, which colour many such crystals, are missing. If p, d or f levels of W form a band edge, spin–orbit coupling mixes them, which can brighten a weak or forbidden transition, though not one that parity forbids.", "The remaining notes are on the crystal's structure and ground state.", "The magnetic order is undecided, since the lowest states are too close to rank with confidence."]}, "run_times": {"this_property": ["HSE06 single point with band energies (60 atoms, 12 k-points, bands at 8 k-points, spin-polarised): 2.9 min on 32 vCPUs (Intel Xeon).", "r²SCAN+U single point with independent-particle optics (60 atoms, 144 k-points, 72-point k-mesh for the optics, 549 bands, k·p interpolation between the k-points, spin-polarised): 24 s on one H100 GPU.", "r²SCAN+U single point with independent-particle optics (60 atoms, 144 k-points, 1 k-point for the optics, 194 empty bands, spin-polarised): 45 s on one H100 GPU.", "Together these used 93 vCPU-minutes and 69 s of an H100."]}}